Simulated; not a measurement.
{"defect": "P in place of Si", "passivant": "H", "place": "2.3 Å into the Si₀.₅Ge₀.₅ from interface 1, strained Si₀.₅Ge₀.₅(001) under SiO₂", "stack": "SiO₂ on strained Si₀.₅Ge₀.₅(001)", "series": ["H beside an impurity on one Si site of Si₀.₅Ge₀.₅ (at Si96) in a stack of SiO₂ on strained Si₀.₅Ge₀.₅(001), by the impurity"], "model": "The clean cell has 208 atoms and is 10.9 × 10.9 Å in the plane. It repeats 18 Å of Si₀.₅Ge₀.₅ and 12 Å of amorphous SiO₂, with no vacuum. In the plane the Si₀.₅Ge₀.₅ has r²SCAN's lattice constant of Si (a = 5.444 Å). The alloy is ordered, but its atoms that bond to the film's anions are all Si, and so are those that bear H. Its band edges are those of a 16-atom cell, which in r²SCAN lay within 0.06 eV (about 10% of the gap) of the mean of six random 64-atom ones. The film is one small, fully bonded network of about 2.2 g/cm³, which stands in for the glass. The channel's atoms with one, two and three bonds to O number 2, 5 and 2 at interface 1, and 2, 5 and 0 at interface 2. The cell has the bonds of a model of SiO₂ on Si(001). That is one of 48 networks that were annealed by switching bonds under a model of springs, with six H atoms on chosen sorts of site. The learned potential PET-MAD relaxed the lowest, and r²SCAN chose among eight for a low energy, a clean gap, a small field in the channel and a usual density. The cell was aged until 47 anneals and pushes with PET-MAD proposed nothing that r²SCAN put 0.01 eV lower. r²SCAN then relaxed its atoms and its period. A real interface has many local structures, and this is only one. The disorder of so small a cell leaves a built-in field of about 0.5 V/nm in the film, in HSE06, which shifts its levels with depth.", "method": "Plane-wave PAW DFT in our DFT code, with waves that fade out about a cutoff of 510 eV and end at 561, the one k-point (¼, ¼, ¼) and 0.01 eV of Gaussian smearing. The meta-GGA r²SCAN and the screened hybrid HSE06 each relaxed all the atoms, at a fixed lattice. The learned potential PET-MAD, which knows no charge, relaxed 52 starts of the bare defect and 86 with the passivant, and proposed their forms. Rough neutral single points, and then the relaxed states' orbitals, suggested which charges could be stable with the Fermi level between about -0.2 and 1.2 eV on HSE06's scale below. No charge past ±4 was tried, nor past ±2 in a cell that differs from the clean one only by an O atom or an added H. r²SCAN relaxed the likeliest forms, and any that were built by rule, with the charge +1, 0 or −1 when bare and +2, +1 or 0 with the passivant. In each charge that the bare defect or the passivated one held, it also relaxed any new form among the lowest two that another learned potential found from those forms and 32 or more distortions. For the bare and the passivated defect that search had two rounds, whose starts and forms are counted together, repeats included. The second had more and other distortions, and handed up to twice as many forms to r²SCAN. HSE06 relaxed the lowest of them, and further starts. Each charge's lowest state was then solved again with a free spin and a search for lower electronic states. A charge counts only if it stays at the defect, and its periodic images are removed by this study's own solution of Komsa and Pasquarello's model for layered dielectrics. The single points are only of the charges that HSE06 holds. So small a cell can't show a shallow level. A layer's band edges are calculated apart, in the same functional on a k-mesh, and lined up by the potential at its inner atoms. They are the bulk material's, and lack a thin layer's confinement, though a monolayer's are those of the lone sheet. A crystal's have r²SCAN's shift from spin–orbit coupling, which nothing else has, and a glass's lie in the tails of its bands. No energy has vibrations or temperature.", "known_errors": "Against 10 measured activation energies of H₂'s reaction with dangling bonds and of the H's loss, with zero-point terms, HSE06 was 0.35 eV off on average (16% of their size). That missed our marks, but beat predicting no change between like cases. The others' mean misses were: HISS 0.36 eV (17%), r²SCAN 0.39 eV (18%). At the Si and Ge of a channel, its barriers counted from H₂ in the gas were on average 0.33 eV too low (21%), and its energies to free an H atom 0.48 eV too high (18%). Some of the measured barriers count from H₂ dissolved in the oxide, which could move that first error by 0.1 eV (6%) either way. Those are all in Si, SiGe, SiC or SiO₂, and no other material's, passivant's or step's energy was checked. r²SCAN's anharmonic X–H stretches were on average 2.6% from 12 measured ones, some of them on free surfaces. That failed our check, as it did no better between like cases than predicting no change. Against 10 measured levels of dangling bonds at Si and SiC under SiO₂, HSE06 was 0.58 eV off on average (28% of the gap). That failed our check, as it did no better between like cases than predicting no change. On Si its +1/0 levels were on average 0.31 eV too low (28%), and its 0/−1 levels 0.13 eV too high (12%). On SiC those of a C adatom over a second-layer C, which may not be the measured centre, were 2.01 eV too high (62%). Against 46 measured levels of main-group defects in bulk crystals, placed in the middle of such stacks' channels, HSE06 gave a value for 43, and was 0.13 eV off on average (7% of the gap). That missed our marks, but beat predicting no change between like cases. Against 24 measured levels of transition metals placed likewise, HSE06 was 0.18 eV off on average (13% of the gap). That passed our check. Against 9 measured levels in insulators, which are less surely assigned, HSE06 gave a value for 7, and was 0.54 eV off on average (8% of the insulator's calculated gap), mostly too low. That missed our marks, but beat predicting no change between like cases. Against 36 measured valence offsets at insulators, HSE06 was 0.73 eV off on average (36% of their size), mostly too low. That missed our marks, but beat predicting no change between like cases. HSE06's isotropic hyperfine couplings were a median of 22% from 9 measured ones. That missed our marks, but beat predicting no change between like cases. This stack's HSE06 barrier for electrons from Si₀.₅Ge₀.₅ into amorphous SiO₂, as a mean over its interfaces, is 0.70 eV (23%) under one laboratory's measurement. A 4×4 k-mesh moved r²SCAN's formation energies of seven defects by up to 0.03 eV (about 1%) in a stack on Si that is 12 Å wide, and a Si vacancy's by 0.18 eV (about 5%) in one of 11 Å. The search for forms had one round unless the method says two, and it can miss a lower one, above all in a glass. After one round, a harder search put some charge over 0.1 eV lower in r²SCAN in 18 of 70 random defects, by 0.55 eV on average (19% of those formation energies) and up to 1.3. After two, a third round did so in 8 of 50 others, by 0.47 eV on average (23% of those formation energies) and up to 1.0. A state with fewer than two unpaired electrons had our DFT code's light search for lower electronic states, and its standard one lowered none of 180 such states. In 139 defects, VASP's r²SCAN levels on the same structures differed by 0.02 eV on average (0.8% of the first layer's HSE06 gap). In 73 cases drawn at random, a wider search from another seed found a passivated form over 0.1 eV lower in r²SCAN for 21, by up to 3.44 eV (74% of its binding energy). In 69 cases, VASP's r²SCAN binding energy on the same structures differed by 0.03 eV on average (0.5%).", "notes": ["In HSE06's charge +2 and 0 the passivant isn't bonded to P209, as it is in the rest. A level between the two sorts moves the passivant, which may have a barrier.", "The lone interstitial: In HSE06's charge +1 it brings the new bonds Si55–H209 and Ge61–H209. In HSE06's charge −1 it brings the new bond Si55–H209.", "At a level outside the gap of Si₀.₅Ge₀.₅, one of the two charges would in time give its carrier to those bands. It stays at the defect here, since this thin cell's gap is wider or its own atoms hold it."], "conventions": "Edges, levels and orbitals count from each functional's own valence edge of Si₀.₅Ge₀.₅, where that layer comes nearest to the bare defect, though a lone interstitial inside that layer counts from the edge at its own place. A built-in field makes that edge vary with depth, which moves any energy that changes the charge. A binding energy is what it takes to remove the passivant, and a reaction energy is negative where passivation gives energy off. An energy at an edge or at mid-gap has the Fermi level there in Si₀.₅Ge₀.₅, and each defect in its lowest held charge. Atoms keep their numbers in the clean stack, added ones follow those, and z runs across the layers. Each near atom is at its periodic image nearest the defect, so a bond may cross the cell's edge. An IAO charge is an atom's charge in our DFT code's intrinsic atomic orbitals.", "band_edges_eV": {"HSE06": {"Si₀.₅Ge₀.₅": {"valence": 0.0, "conduction": 0.74}, "amorphous SiO₂": {"valence": -3.99, "conduction": 3.49}}, "HISS": {"Si₀.₅Ge₀.₅": {"valence": 0.0, "conduction": 0.98}, "amorphous SiO₂": {"valence": -4.53, "conduction": 4.02}}, "TASK": {"Si₀.₅Ge₀.₅": {"valence": 0.0, "conduction": 0.72}, "amorphous SiO₂": {"valence": -3.8, "conduction": 4.7}}, "r²SCAN": {"Si₀.₅Ge₀.₅": {"valence": 0.0, "conduction": 0.42}, "amorphous SiO₂": {"valence": -3.37, "conduction": 2.99}}, "G₀W₀ from HSE06, in the bulk crystal, on HSE06's scale, with no like correction to the defect's levels": {"known_error": "G₀W₀'s edges aren't shown to be better than the hybrids'. It has no vertex terms or vibrations, its gap of Si is 1.41 eV, or 26% over the 1.12 measured at room temperature, and a start from r²SCAN made seven crystals' gaps 6 to 15% narrower.", "Si₀.₅Ge₀.₅": {"valence": -0.55, "conduction": 0.43}}}, "binding_energy_eV": {"against a free H atom": {"with both in charge +1": {"HSE06": 0.8, "HISS": 0.8, "r²SCAN": 0.96}, "with both in charge 0": {"HSE06": 2.1, "HISS": 2.06, "r²SCAN": 2.1}, "at the valence edge": {"HSE06": 1.17, "HISS": 0.89, "r²SCAN": 1.44}, "at mid-gap": {"HSE06": 1.54, "HISS": 1.38, "r²SCAN": 1.65}, "at the conduction edge": {"HSE06": 1.9, "HISS": 1.87, "r²SCAN": 1.86}}, "against interstitial H, as found at one place 8.4 Å into the Si₀.₅Ge₀.₅": {"at the valence edge, where HSE06 gives that the charge +1": {"HSE06": 0.23, "r²SCAN": 0.6}, "at mid-gap, where HSE06 gives that the charge −1": {"HSE06": 0.7, "r²SCAN": 0.68}, "at the conduction edge, where HSE06 gives that the charge −1": {"HSE06": 0.7, "r²SCAN": 0.68}}}, "reaction_energy_at_mid-gap_eV": {"exchanging atoms with H₂ molecules": {"HSE06": 0.73, "HISS": 0.88, "r²SCAN": 0.68}}, "effect on the gap of Si₀.₅Ge₀.₅": {"bare, it has the charge +1 across the gap, as a fixed charge or an ionised donor; with the passivant, it is neutral across the gap": ["HSE06", "HISS", "TASK", "r²SCAN"]}, "lowest_held_charges_as_the_Fermi_level_rises_through_that_gap": {"bare": {"HSE06": ["+1"], "HISS": ["+1"], "TASK": ["+1"], "r²SCAN": ["+1"]}, "passivated": {"HSE06": ["0"], "HISS": ["0"], "TASK": ["0"], "r²SCAN": ["0"]}}, "charge_transition_levels_eV": {"bare": {"+1/0": {"HSE06": 0.94, "HISS": 1.18, "TASK": 0.84, "r²SCAN": 0.66}, "0/−1": {"HSE06": 1.06, "HISS": 1.41, "TASK": 1.02}}, "passivated": {"+2/+1, which are never the lowest together in HSE06": {"HSE06": -0.02, "HISS": 0.04, "TASK": -0.23, "r²SCAN": -0.23}, "+2/0": {"HSE06": -0.2, "HISS": -0.03, "TASK": -0.38, "r²SCAN": -0.36}, "+1/0, which are never the lowest together in HSE06": {"HSE06": -0.37, "HISS": -0.09, "TASK": -0.54, "r²SCAN": -0.48}}}, "agreement_of_the_functionals": {"spread_of_the_binding_energy_at_mid-gap": "0.27 eV, or 18% of HSE06's binding energy", "all_give_the_reaction_with_the_elements_one_sign": true}, "bare_at_mid-gap_in_HSE06": [{"charge": "+1", "net_spin_moment_mu_B": 0, "atoms": [{"atom": "P209", "bonds_angstrom": {"Si104": 2.274, "Si87": 2.324, "Ge103": 2.398, "Ge88": 2.427}, "bond_angles_degrees": [100.6, 104.8, 110.3, 111.0, 113.2, 116.1], "iao_charge": -0.09}], "new_bonds_angstrom": {"Si87–P209": 2.32, "Ge88–P209": 2.43, "Ge103–P209": 2.4, "Si104–P209": 2.27}, "largest_move_of_a_host_atom_angstrom": {"within 5 Å": 0.13, "beyond": 0.09}, "included_correction_for_periodic_images_eV": 0.02}], "passivated_in_HSE06": [{"charge": "+2", "net_spin_moment_mu_B": 0, "atoms": [{"atom": "P209", "bonds_angstrom": {"Si104": 2.274, "Si87": 2.335, "Ge103": 2.411, "Ge88": 2.425}, "bond_angles_degrees": [98.2, 106.9, 109.7, 111.2, 113.7, 116.3], "iao_charge": -0.09}, {"atom": "H210", "bonds_angstrom": {"Si89": 1.561, "Ge86": 1.752}, "bond_angles_degrees": [132.9], "iao_charge": -0.12}, {"atom": "Ge86", "bonds_angstrom": {"H210": 1.752, "Si78": 2.338, "Si94": 2.363, "Ge73": 2.4}, "bond_angles_degrees": [77.0, 105.1, 111.6, 116.0, 118.0, 122.7], "iao_charge": 0.19, "iao_charge_in_the_clean_stack": -0.12}, {"atom": "Si89", "bonds_angstrom": {"H210": 1.561, "O107": 1.605, "Si83": 2.289, "Si104": 2.327}, "bond_angles_degrees": [88.2, 99.7, 102.8, 111.8, 113.4, 130.9], "iao_charge": 0.66, "iao_charge_in_the_clean_stack": 0.49}], "new_bonds_angstrom": {"Ge86–H210": 1.75, "Si87–P209": 2.33, "Ge88–P209": 2.42, "Si89–H210": 1.56, "Ge103–P209": 2.41, "Si104–P209": 2.27}, "broken_bonds_angstrom": {"Ge86–Si89": 3.04}, "largest_move_of_a_host_atom_angstrom": {"within 5 Å": 0.4, "beyond": 0.13}, "localised_orbitals": [{"eV": 0.26, "spin": "both", "filling": 0.0, "share_on_the_near_atoms": 0.61, "largest_shares": {"Ge86": 0.18, "H210": 0.09, "Si89": 0.08, "Si85": 0.03}}], "included_correction_for_periodic_images_eV": 0.11}, {"charge": "+1", "net_spin_moment_mu_B": 1, "atoms": [{"atom": "P209", "bonds_angstrom": {"H210": 1.52, "Si104": 2.234, "Si87": 2.281, "Ge103": 2.337}, "bond_angles_degrees": [101.9, 104.9, 105.6, 110.1, 111.5, 120.7], "iao_charge": -0.01}, {"atom": "H210", "bonds_angstrom": {"P209": 1.52, "Ge88": 1.84}, "bond_angles_degrees": [169.3], "iao_charge": -0.02}, {"atom": "Ge88", "bonds_angstrom": {"H210": 1.84, "Si80": 2.346, "Ge91": 2.386, "Ge75": 2.393}, "bond_angles_degrees": [99.7, 104.4, 105.7, 110.0, 116.8, 118.0], "iao_charge": -0.01, "iao_charge_in_the_clean_stack": -0.03}], "new_bonds_angstrom": {"Si87–P209": 2.28, "Ge88–H210": 1.84, "Ge103–P209": 2.34, "Si104–P209": 2.23, "P209–H210": 1.52}, "largest_move_of_a_host_atom_angstrom": {"within 5 Å": 0.45, "beyond": 0.14}, "hirshfeld_spins": {"Ge88": 0.32, "P209": 0.2, "H210": 0.05}, "hyperfine_couplings_MHz": [{"atom": "P209", "isotope": "P-31", "isotropic": 468.5, "principal_values": [378.2, 378.6, 648.7]}, {"atom": "Ge88", "isotope": "Ge-73", "isotropic": -59.8, "principal_values": [-103.0, -38.4, -38.1]}, {"atom": "H210", "isotope": "H-1", "isotropic": -41.9, "principal_values": [-63.0, -62.8, 0.0]}, {"atom": "Si81", "isotope": "Si-29", "isotropic": -30.0, "principal_values": [-38.2, -26.3, -25.4]}], "localised_orbitals": [{"eV": -0.67, "spin": "up", "filling": 1.0, "share_on_the_near_atoms": 0.59, "largest_shares": {"Ge88": 0.17, "P209": 0.12, "H210": 0.11, "Si81": 0.03}}, {"eV": 0.32, "spin": "down", "filling": 0.0, "share_on_the_near_atoms": 0.71, "largest_shares": {"Ge88": 0.2, "P209": 0.15, "H210": 0.13, "Si80": 0.04}}], "included_correction_for_periodic_images_eV": 0.03}, {"charge": "0", "net_spin_moment_mu_B": 0, "atoms": [{"atom": "P209", "bonds_angstrom": {"Si104": 2.287, "Si87": 2.323, "Ge103": 2.381, "Ge88": 2.428}, "bond_angles_degrees": [101.1, 105.0, 109.1, 110.8, 114.8, 115.5], "iao_charge": -0.04}, {"atom": "H210", "bonds_angstrom": {"Si89": 1.649}, "iao_charge": -0.25}], "new_bonds_angstrom": {"Si87–P209": 2.32, "Ge88–P209": 2.43, "Si89–H210": 1.65, "Ge103–P209": 2.38, "Si104–P209": 2.29}, "largest_move_of_a_host_atom_angstrom": {"within 5 Å": 0.26, "beyond": 0.15}, "included_correction_for_periodic_images_eV": 0.0, "near_atoms_angstrom": {"P209": [-0.74, -0.68, 0.62], "H210": [0.74, 0.68, -0.62], "Si104": [0.4, 0.82, 1.91], "Si87": [-2.07, 0.62, -0.79], "Ge88": [0.65, -2.13, -0.73], "Si89": [1.76, 1.66, 0.24], "Si78": [-0.74, 1.89, -2.27], "Ge75": [2.0, -0.79, -2.26], "O144": [-0.69, 1.94, 2.42], "O196": [0.86, -0.05, 3.21], "Ge86": [0.59, 3.3, -0.98], "Ge103": [-2.08, -1.77, 2.26], "Si83": [3.4, 0.53, -0.93], "Si72": [0.61, 0.56, -3.64], "Ge93": [-3.41, 1.95, 0.7], "O107": [2.82, 2.68, 1.07], "Ge79": [-3.4, -0.68, -2.26], "Si80": [-0.68, -3.51, -2.19], "Ge95": [-3.23, -3.24, 0.62]}}], "hydrogen's_vibrations_in_r²SCAN": {"charge": "0", "stretches_with_only_that_bond's_atoms_moving_per_cm": [{"bond": "Si89–H210", "length_angstrom": 1.634, "with_H": {"harmonic": 1374}, "with_D": {"harmonic": 989, "anharmonic_fundamental": 930}}], "harmonic_modes_of_its_H_with_all_other_atoms_held_per_cm": [826, 851, 1364], "their_zero_point_energy_eV": {"H": 0.189, "D": 0.133}}, "higher_forms_with_the_passivant": {"charge +2": {"HSE06": [{"eV_higher": 0.05, "net_spin_moment_mu_B": 0, "new_bonds_angstrom": {"Si87–P209": 2.34, "Ge88–P209": 2.46, "Si89–H210": 1.68, "Ge103–P209": 2.41, "Si104–P209": 2.22, "Si104–H210": 1.54}, "broken_bonds_angstrom": {"Si89–Si104": 3.05}}], "r²SCAN": [{"eV_higher": 0.05, "net_spin_moment_mu_B": 0, "new_bonds_angstrom": {"Si87–P209": 2.35, "Ge88–P209": 2.46, "Si89–H210": 1.68, "Ge103–P209": 2.41, "Si104–P209": 2.22, "Si104–H210": 1.55}, "broken_bonds_angstrom": {"Si89–Si104": 3.07}}, {"eV_higher": 0.13, "net_spin_moment_mu_B": 0, "new_bonds_angstrom": {"Si87–P209": 2.38, "Ge88–P209": 2.51, "Si89–H210": 1.48, "Ge103–P209": 2.42, "Si104–O107": 1.76, "Si104–P209": 2.31}, "broken_bonds_angstrom": {"Si89–Si104": 2.91}}, {"eV_higher": 0.21, "net_spin_moment_mu_B": 0, "new_bonds_angstrom": {"Si78–H210": 1.65, "Si87–P209": 2.29, "Si87–H210": 1.59, "Ge88–P209": 2.45, "Ge103–P209": 2.39, "Si104–P209": 2.29}, "broken_bonds_angstrom": {"Si78–Si87": 3.17}}, {"eV_higher": 0.25, "net_spin_moment_mu_B": 0, "new_bonds_angstrom": {"Si87–P209": 2.34, "Ge88–P209": 2.45, "Ge103–P209": 2.39, "Si104–P209": 2.26, "O144–H210": 0.99}}, {"eV_higher": 0.3, "net_spin_moment_mu_B": 0, "new_bonds_angstrom": {"Si83–H210": 1.66, "Si87–P209": 2.33, "Ge88–P209": 2.45, "Si89–H210": 1.54, "Ge103–P209": 2.4, "Si104–P209": 2.28}, "broken_bonds_angstrom": {"Si83–Si89": 2.93}}, {"eV_higher": 0.36, "net_spin_moment_mu_B": 0, "new_bonds_angstrom": {"Si87–H210": 1.84, "Ge88–P209": 2.4, "Ge103–P209": 2.34, "Si104–P209": 2.27, "P209–H210": 1.5}}, {"eV_higher": 0.4, "net_spin_moment_mu_B": 0, "new_bonds_angstrom": {"Si87–P209": 2.33, "Ge88–P209": 2.4, "Ge103–P209": 2.4, "Si104–O197": 1.85, "P209–H210": 1.42}}, {"eV_higher": 0.69, "net_spin_moment_mu_B": 0, "new_bonds_angstrom": {"Si87–P209": 2.36, "Ge88–P209": 2.45, "Ge103–P209": 2.4, "Si104–P209": 2.25, "O196–H210": 0.98}}]}, "charge +1": {"HSE06": [{"eV_higher": 0.19, "net_spin_moment_mu_B": 1, "new_bonds_angstrom": {"Si87–P209": 2.33, "Ge88–P209": 2.43, "Si89–H210": 1.51, "Ge103–P209": 2.4, "Si104–P209": 2.28}, "broken_bonds_angstrom": {"Ge86–Si89": 3.13}}], "r²SCAN": [{"eV_higher": 0.19, "net_spin_moment_mu_B": 1, "new_bonds_angstrom": {"Si87–P209": 2.34, "Ge88–P209": 2.43, "Si89–H210": 1.52, "Ge103–P209": 2.4, "Si104–P209": 2.29}, "broken_bonds_angstrom": {"Ge86–Si89": 3.1}}, {"eV_higher": 0.8, "net_spin_moment_mu_B": 1, "new_bonds_angstrom": {"Si87–P209": 2.3, "Ge88–P209": 2.41, "Ge103–P209": 2.52, "Si104–P209": 2.24, "O144–H210": 0.99}}, {"eV_higher": 1.2, "net_spin_moment_mu_B": 1, "new_bonds_angstrom": {"Si87–P209": 2.31, "Ge88–P209": 2.42, "Ge103–P209": 2.54, "Si104–P209": 2.22, "O196–H210": 0.98}}]}, "charge 0": {"HSE06": [{"eV_higher": 0.26, "net_spin_moment_mu_B": 0, "new_bonds_angstrom": {"Si87–H210": 1.48, "Ge88–P209": 2.34, "Ge103–P209": 2.31, "Si104–P209": 2.21}}], "r²SCAN": [{"eV_higher": 0.2, "net_spin_moment_mu_B": 0, "new_bonds_angstrom": {"Si87–H210": 1.48, "Ge88–P209": 2.34, "Ge103–P209": 2.31, "Si104–P209": 2.22}}, {"eV_higher": 0.27, "net_spin_moment_mu_B": 0, "new_bonds_angstrom": {"Si87–P209": 2.35, "Si87–H210": 1.59, "Ge88–P209": 2.41, "Ge103–P209": 2.36, "Si104–P209": 2.27}}]}}, "run_times": ["r²SCAN relaxation in our DFT code, 27 runs (208 to 209 atoms): 57 to 753 s each on 16 vCPUs (AMD EPYC, AMD EPYC 9755, Intel Xeon).", "search of the defect's forms with the learned potential PET-MAD, 6 runs (208 to 209 atoms): 149 to 263 s each on 16 vCPUs (AMD EPYC, Intel Xeon).", "r²SCAN single point with a search for lower states in our DFT code, 4 runs (208 to 209 atoms): 113 to 232 s each on 16 vCPUs (AMD EPYC, AMD EPYC 9755, AMD EPYC 9R45).", "r²SCAN rough single points on the proposed forms in our DFT code, 18 runs (208 to 209 atoms): 68 to 283 s each on 16 vCPUs (AMD EPYC, AMD EPYC 9755, AMD EPYC 9R45, Intel Xeon, Intel Xeon 6975P-C, Intel Xeon Platinum 8124M, Intel Xeon Platinum 8488C).", "r²SCAN relaxation in our DFT code, 53 runs (208 to 209 atoms): 11 to 31 s each on one H100.", "relaxations with a learned potential, and not DFT, 18 runs (208 to 209 atoms): 5 to 14 s each on one shared H100.", "r²SCAN single point with a search for lower states in our DFT code, 6 runs (208 to 209 atoms): 11 to 19 s each on one H100.", "HSE06 relaxation in our DFT code, 5 runs (208 to 209 atoms): 292 to 1,694 s each on 16 vCPUs (AMD EPYC, AMD EPYC 9755, Intel Xeon).", "HSE06 single point with a search for lower states in our DFT code (208 atoms): 31 s on one H200.", "HSE06 relaxation in our DFT code, 12 runs (208 to 209 atoms): 15 to 34 s each on one H100.", "HSE06 single point with a search for lower states in our DFT code, 6 runs (208 to 209 atoms): 35 to 47 s each on one H100.", "HISS single point with a search for lower states in our DFT code, 7 runs (208 to 209 atoms): 48 to 84 s each on one H100.", "TASK single point with a search for lower states in our DFT code, 6 runs (208 to 209 atoms): 11 to 17 s each on one H100.", "TASK single point with a search for lower states in our DFT code (208 atoms): 99 s on 16 vCPUs (AMD EPYC).", "r²SCAN displacements of hydrogen in our DFT code (209 atoms): 629 s on 16 vCPUs (AMD EPYC 9755).", "HSE06 single point with a search for lower states in our DFT code, 3 runs (209 atoms): 529 to 1,059 s each on 32 vCPUs (AMD EPYC, Intel Xeon)."]}